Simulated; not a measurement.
{"formula": "Rh2O3", "space_group": "Pbcn", "property": "point defect", "of": {"defect": "interstitial H"}, "method": {"name": "r²SCAN supercell at one k-point, searched from several starting structures in PBEsol, corrected for its size, and set against HSE06's band edges", "program": "VASP 6.6.1, with our DFT code for the band edges and the permittivity, and pydefect 0.10.1 for the correction"}, "notes": ["Charges from +1 to −1 were calculated, in a supercell of 80 atoms whose images lie 10.4 Å apart. There, at one mean-value k-point, away from Γ, VASP relaxed 14 defect structures with PBEsol, and then, with r²SCAN, the best at each charge that the defect held. A relaxation stops, often at its first step in the second functional, once it is predicted to gain under 4 meV more in the first or 8 meV in the second, and that gain is counted. One that runs out of steps may have up to 50 meV left. The size correction (after Kumagai and Oba) uses a static permittivity of 15.7 to 18.1 by axis.", "This method has missed carriers that trap themselves on low-spin Co in its oxides, so it may miss one on Rh here, and a level near a band edge may in truth be deeper.", "H₂ and O₂ are taken as no richer than at 1000 K and 1 bar, and all else is at 0 K. Steam and hydrogen's other gaseous compounds are counted only as solids at 0 K, so in a crystal that hydrogen reduces easily the true formation energy is higher.", "Only its likeliest places were calculated, so a lower one may have been missed. Only the nearest neighbours are listed, so longer bonds may be left out. In such a compound of Rh, HSE06's gap may be too wide as well as too narrow, and the levels' depths err with it. The edges' error also passes into the formation energies of charged states, and of those with a shallow or localised carrier.", "The remaining notes are on the crystal's structure and ground state.", "The measured crystal that matches it was made under high pressure, and may be only metastable at normal pressure."], "caution": "Some of these results are doubtful; see the notes after them.", "values": {"host_band_gap_eV": 2.54, "stable_charges": [1, 0], "further_charges_may_be_stable": true, "transition_levels": [{"charges": "+1/0", "above_valence_band_eV": null, "below_conduction_band_eV": null}], "formation_energy_with_fermi_level_at_valence_band_top_eV": {"+1": 0.7, "0": null}, "formation_energy_with_fermi_level_in_mid_gap_eV": 1.98, "growth_for_these_energies": {"favours_the_defect": "most", "chemical_potentials_from_elements_at_0_K_eV": {"H": -1.1}, "in_equilibrium_with": ["elemental Rh", "solid RhO(OH) from Alexandria"]}, "unpaired_electrons": {"+1": 0, "0": 1}}, "structure": {"cell": {"a": 7.265, "b": 5.183, "c": 5.389}, "sites": [["Rh", "8d", 0.1063, 0.2497, 0.0308], ["O", "4c", 0, 0.5511, 0.25], ["O", "8d", 0.1512, 0.1062, 0.3872]], "relaxed_in": "r²SCAN", "starting_structure": "a measured one from the Crystallography Open Database"}, "ground_state": {"method": "r²SCAN", "program": "our DFT code", "energy_above_hull_meV_per_atom": 0, "magnetic_order": "none"}, "notes_on_the_results": {"notes": ["Aligned by the mean electrostatic potential, HSE06's valence-band top lies 1.01 eV below r²SCAN's, and its conduction-band bottom 0.59 eV above r²SCAN's, whose gap is 0.94 eV with the supercell's settings. Unless it is said below, a deep level stays put while those edges move, so its depth changes by that edge's shift.", "It isn't clear whether one of its orbitals shifts with a band edge from r²SCAN to HSE06, which leaves its donor level (between 0.06 and 0.65 eV below the conduction-band bottom) unsettled.", "At a charge of +1, it has 1 O at 1.02 Å. At a charge of 0, with one unpaired electron and 63% of the atoms' spin on one Rh, it has 1 O at 1.03 Å. At a charge of −1, it has 1 O at 1.09 Å.", "From H₂ gas at 1000 K and 1 bar, whatever else that would form, H⁺ costs 0.31 eV with the Fermi level at the valence-band top.", "At a charge of 0 the defect can capture a hole from the valence-band top, which frees 1.89 eV. Its luminescence isn't settled, since its level (+1/0) turns on whether one of its orbitals moves with a band edge, which is in doubt, so these numbers are only for information. The atoms then move, by 3.2 amu^½ Å in mass-weighted distance, and give 0.42 eV to phonons, so the emission peaks at 1.47 eV. By the forces that set off that motion, the phonons' mean energy is 72 meV, and so the Huang–Rhys factor is 5.9. That makes the band 0.41 eV wide at half its height in the cold, and 0.44 eV at 300 K. The two states' parabolas cross 1.3 eV up, which is the classical barrier to capture without light. Any error in HSE06's gap passes into these energies.", "The energy at a charge of −1 turns on whether one of its orbitals shifts with a band edge from r²SCAN to HSE06, so neither that nor its levels are settled. Whether a charge more negative than 0 is stable isn't known, since that turns on an energy that this method can't give.", "These numbers aren't settled, and are only for information. With the Fermi level at the valence-band top, the formation energy came out at 2.60 eV at a charge of 0 and 4.89 eV at −1. Counted from the valence-band top, the runs put the level (+1/0) at 1.89 eV and the level (0/−1) at 2.30 eV.", "The remaining notes are on the crystal's structure and ground state.", "In our tests on compounds of Rh, Ir, Pd, Pt or Au with oxygen or a halogen, so narrow a gap in r²SCAN was typically 45 to 65% narrower than HSE06's, which may itself be too wide."], "on_the_method": {"known_error": "This sort of defect wasn't checked systematically, but donors' levels deeper than 0.1 eV were 0.4 eV from measured ones on average, and anion vacancies' 0.6 eV; formation energies were 0.5 eV off for Schottky and Frenkel pairs, nearly all in halides, and a like calculation of neutral oxygen vacancies was 0.8 eV off."}}, "run_times": {"this_property": ["Our DFT code, r²SCAN single point (20 atoms, 54 k-points): 7 s on 4 vCPUs (AMD EPYC).", "Our DFT code, HSE06 single point with band energies (20 atoms, 90 k-points, bands at 4 k-points): 3.0 min on 16 vCPUs (AMD EPYC).", "Our DFT code, r²SCAN single point with band energies (20 atoms, 96 k-points, bands at 4 k-points): 13 s on 4 vCPUs (AMD EPYC).", "Our DFT code, r²SCAN DFPT Γ-point phonons, permittivity and Born charges with their ground state (20 atoms, 120 k-points, further k-points of its own for the field's response): 73 s on 16 vCPUs (AMD EPYC).", "pydefect, finite-size charge corrections, 16 runs: 2 to 3 s each on 4 vCPUs (AMD EPYC), summing to 33 s.", "Its runs, timed or not, include those on the perfect crystal, and any on an element, but not those behind its hull of competing phases."]}}